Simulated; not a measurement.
{"formula": "La2Pd2GeSb", "space_group": "P-6m2", "property": "orbital make-up of the electronic states", "method": {"name": "r²SCAN, with Löwdin's projections of the states", "program": "our DFT code", "known_error": "In our tests on 61 crystals, our DFT code and VASP agreed within 0.05 eV on a centre and 1 point on a share nine times in ten, but another choice of orbitals often changes a share by 10 to 60% of itself, and typically moves a centre by 0.1 eV, or by 0.3 for an early metal's d and 0.7 for a metal's p."}, "notes": ["Our DFT code projects the states on free atoms' orbitals, made orthogonal by Löwdin's method, and our own script averages over energy, so counts and shares are approximate.", "A shell's centre is the mean energy of the middle 80% of its filled states, over all its element's atoms, and its marks are the means around their 10% and 90% points. Its count includes its share of the bonds, so a formally empty shell has one too.", "Energies are from the Fermi level, and states are counted down to −12 eV, or −17 for La 5d, Ge 4s, Ge 4p, Sb 5s and Sb 5p. A shell may have gaps between its marks, so its centre is a mean and needn't be a level. Weight in a distant band can pull a mark far out, and the centre too.", "Densities of states are of both spins, and are converged to about 5%, except beside narrow peaks and in dips. Those at the Fermi level are averaged over about 0.1 eV, so beside a steep edge they take in its tail.", "The rest of the states lies in shells that aren't named, such as most elements' outer s, or in no orbital, as between the atoms. Most metals' empty p shells aren't projected on, so their neighbours' counts and shares take in part of that weight.", "The d shell of La is wide enough to take in part of the neighbours' states, so its weight in the filled states and at the Fermi level can be too high.", "The f shell of La is empty in the free atom, so its count is mixed in from other states, and its weight in the filled states and at the Fermi level depends much on the projection.", "These states are calculated without spin–orbit coupling, which would split Sb 5p."], "values": {"filled_shells": {"La 5d": {"electrons_per_atom": 1.9, "centre_eV": -2.15, "lower_mark_eV": null, "upper_mark_eV": -0.3}, "La 4f": {"electrons_per_atom": 0.2, "centre_eV": -1.41, "lower_mark_eV": -4.1, "upper_mark_eV": -0.2}, "Pd 4d": {"electrons_per_atom": 9.3, "centre_eV": -2.98, "lower_mark_eV": -4.1, "upper_mark_eV": -1.6}, "Ge 4s": {"electrons_per_atom": 1.4, "centre_eV": -8.17, "lower_mark_eV": -8.5, "upper_mark_eV": -4.7}, "Ge 4p": {"electrons_per_atom": 3.1, "centre_eV": -1.8, "lower_mark_eV": -3.9, "upper_mark_eV": -0.2}, "Sb 5s": {"electrons_per_atom": 1.5, "centre_eV": -9.57, "lower_mark_eV": -9.9, "upper_mark_eV": -6.1}, "Sb 5p": {"electrons_per_atom": 3.7, "centre_eV": -2.61, "lower_mark_eV": -4.6, "upper_mark_eV": -0.5}}, "states_at_the_fermi_level_per_eV_per_atom": 0.48, "mean_states_per_eV_per_atom_in_ranges_from_the_fermi_level": {"−1.5 to 0 eV": 0.76, "−0.3 to 0 eV": 0.91, "0 to 0.3 eV": 0.31, "0 to 1.5 eV": 0.48}, "shares_at_the_fermi_level_percent": {"Ge 4p": 30, "La 5d": 30, "Pd 4d": 19, "Sb 5p": 11, "La 4f": 4, "the rest": 5}, "states_at_the_fermi_level_per_eV_per_atom_of_its_element": {"La 5d": 0.43, "La 4f": 0.063, "Pd 4d": 0.28, "Ge 4s": 0.009, "Ge 4p": 0.87, "Sb 5s": 0.011, "Sb 5p": 0.32}}, "structure": {"cell": {"a": 4.479, "c": 8.471}, "sites": [["La", "2g", 0, 0, 0.2632], ["Pd", "1c", "1/3", "2/3", 0], ["Pd", "1f", "2/3", "1/3", 0.5], ["Ge", "1d", "1/3", "2/3", 0.5], ["Sb", "1e", "2/3", "1/3", 0]], "relaxed_in": "r²SCAN", "starting_structure": "a calculated one from the Open Quantum Materials Database"}, "ground_state": {"method": "r²SCAN", "program": "our DFT code", "energy_above_hull_meV_per_atom": 24, "magnetic_order": "none"}, "notes_on_the_results": {"notes": ["Part of La 5d lies far down, among the s bands, which pull its lower mark down to −6.6 eV, so that isn't given as a value.", "Within 1.5 eV of the Fermi level the density of states, per eV and atom and averaged over about 0.1 eV, is highest (1.06) at +1.05 eV. It stays above half of that from +0.83 to +1.33 eV. Within 1.5 eV of the Fermi level it is lowest (0.11) at +0.60 eV."]}, "run_times": {"this_property": ["Our DFT code, r²SCAN single point with density of states (6 atoms, 405 k-points, 2,312-point k-mesh for the density of states): 50 s on 4 vCPUs (AMD EPYC)."]}}